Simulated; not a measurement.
{"formula": "BiCoSe", "space_group": "P2_13", "property": "band gap", "method": {"name": "HSE06, without phonons or spin–orbit coupling, but for the values that name the coupling", "program": "dft", "known_error": "In our tests on eight compounds of Cr, Fe, Co or Ni without moments, HSE06's gap was always wider than the measured one, by 0.5 to 2.3 eV, about as much as it lay above plain r²SCAN's."}, "notes": ["HSE06's band edges were sought on its k-mesh, at points where the ground state's bands lie at or near their edges, and where its own levels pointed to a narrower gap. So a place that symmetry doesn't fix is usually taken from those bands, and is only rough.", "The change that spin–orbit coupling makes to the gap is from HSE06 made self-consistent with it.", "Coordinates of k are in the reciprocal axes of the conventional cell.", "The remaining notes are on the crystal's structure and ground state.", "r²SCAN puts the magnetic metals Cr, Fe and Co too low in energy beside many of their compounds, so this crystal's energy above the hull may be too high."], "caution": "The crystal's structure or ground state is in some doubt; see the notes after the results.", "values": {"band_gap_eV": 0.82, "gap_type": "indirect", "valence_top_at": "near k = (0.3, 0, 0.29)", "conduction_bottom_at": "near k = (0.09, 0, 0)", "least_direct_gap_eV": 0.94, "least_direct_gap_at": "near k = (0.22, 0, 0)", "band_gap_with_spin_orbit_eV": 0.65, "least_direct_gap_with_spin_orbit_eV": 0.84}, "structure": {"cell": {"a": 6.133}, "sites": [["Bi", "4a", 0.3658, 0.3658, 0.3658], ["Co", "4a", 0.0172, 0.0172, 0.0172], ["Se", "4a", 0.6257, 0.6257, 0.6257]], "relaxed_in": "r²SCAN", "starting_structure": "a calculated one from the Alexandria database"}, "ground_state": {"method": "r²SCAN", "program": "dft", "energy_above_hull_meV_per_atom": 115, "band_gap_eV": 0.39, "band_gap_with_spin_orbit_eV": 0.28, "magnetic_order": "none"}, "notes_on_the_results": {"notes": ["The coupling changes the ground state's gap by at most a third, and on average narrows its direct gaps by under a third of the least one, so the bands are taken not to be inverted by it.", "The remaining notes are on the crystal's structure and ground state.", "Learned potentials relaxed some other structures of this formula and put them higher, and DFT didn't calculate them, so one may still be lower."]}, "run_times": {"this_property": ["HSE06 single point with band energies (12 atoms, 54 k-points, bands at 5 k-points): 28 s on 16 vCPUs (AMD EPYC).", "HSE06 single point (12 atoms, 54 k-points): 21 s on 16 vCPUs (AMD EPYC).", "HSE06+SOC single point with band energies, 3 runs (12 atoms, 54 k-points): from 3.1 min (bands at 7 k-points) to 8.5 min (bands at 5 k-points) on 32 vCPUs, summing to 16 min.", "Together these used 8.5 vCPU-hours."]}}